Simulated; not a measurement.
{"formula": "Mg2ZnSeS2", "space_group": "Cmc2_1", "property": "point defect", "of": {"defect": "Mg on Zn's site"}, "method": {"name": "r²SCAN supercell at one k-point, searched from several starting structures in PBEsol, corrected for its size, and set against HSE06's band edges", "program": "VASP 6.6.1, with our DFT code for the band edges and the permittivity, and pydefect 0.10.1 for the correction", "known_error": "This sort of defect wasn't checked systematically, but donors' levels deeper than 0.1 eV were 0.4 eV from measured ones on average, and anion vacancies' 0.6 eV; formation energies were 0.5 eV off for Schottky and Frenkel pairs, nearly all in halides, and a like calculation of neutral oxygen vacancies was 0.8 eV off."}, "notes": ["Charges from +2 to −2 were calculated, in a supercell of 48 atoms whose images lie 9.6 Å apart. There, at one mean-value k-point, away from Γ, VASP relaxed 17 defect structures with PBEsol, and then, with r²SCAN, the best at each charge that the defect held. A relaxation stops, often at its first step in the second functional, once it is predicted to gain under 4 meV more in the first or 8 meV in the second, and that gain is counted. One that runs out of steps may have up to 50 meV left. The size correction (after Kumagai and Oba) uses a static permittivity of 7.0 to 7.6 by axis.", "An electron that might trap itself beside it wasn't sought. Only the nearest neighbours are listed, so longer bonds may be left out. HSE06 often makes so wide a gap too narrow, by a few tenths of an eV or, in the widest, by over 2 eV, so levels may lie further from one edge or both than is given, and one just inside the true gap may be missed. The edges' error also passes into the formation energies of charged states, and of those with a shallow or localised carrier.", "The remaining notes are on the crystal's structure and ground state.", "The gap in r²SCAN is typically 20 to 30% too narrow, by our tests."], "caution": "Some of these results are doubtful; see the notes after them.", "values": {"host_band_gap_eV": 3.81, "stable_charges": [0], "transition_levels": [], "formation_energy_with_fermi_level_at_valence_band_top_eV": {"0": -0.09}, "formation_energy_with_fermi_level_in_mid_gap_eV": -0.09, "growth_for_these_energies": {"favours_the_defect": "most", "chemical_potentials_from_elements_at_0_K_eV": {"Mg": -1.24, "Zn": 0.0}, "in_equilibrium_with": ["the phases into which the crystal would decompose, in its place", "solid ZnSe from the Materials Project", "solid MgSe from the Materials Project"]}, "opposite_growth": {"chemical_potentials_from_elements_at_0_K_eV": {"Mg": -1.39, "Zn": 0.0}, "in_equilibrium_with": ["the phases into which the crystal would decompose, in its place", "solid MgS from the Materials Project", "solid ZnS from the Materials Project"], "adds_to_formation_energy_eV": 0.14}}, "structure": {"cell": {"a": 11.991, "b": 6.971, "c": 6.532}, "sites": [["Mg", "8b", 0.1706, 0.1625, 0], ["Zn", "4a", 0, 0.3251, 0.4845], ["Se", "4a", 0, 0.3421, 0.8607], ["S", "8b", 0.163, 0.1692, 0.3759]], "relaxed_in": "r²SCAN", "starting_structure": "a calculated one from the Alexandria database"}, "ground_state": {"method": "r²SCAN", "program": "our DFT code", "energy_above_hull_meV_per_atom": 36, "magnetic_order": "none"}, "notes_on_the_results": {"notes": ["Aligned by the mean electrostatic potential, HSE06's valence-band top lies 0.40 eV below r²SCAN's, and its conduction-band bottom 0.04 eV above r²SCAN's, whose gap is 3.37 eV with the supercell's settings. Unless it is said below, a deep level stays put while those edges move, so its depth changes by that edge's shift.", "At a charge of 0, it has 2 S at 2.44 Å and 2 Se at 2.56 Å, where Zn had 2 S at 2.35 Å and 2 Se at 2.46 Å. At a charge of +1 the defect has the localised hole. 75% of its orbital is on one Se, with 8% on another Se nearby. The first Se's bond to Zn, of 2.46 Å, lengthens by 0.98 Å, and its 3 bonds to Mg, of 2.55 Å, lengthen by between 0.01 and 0.05 Å. The Se moves 0.45 Å relative to those neighbours.", "These energies put the crystal 36 meV per atom above its competing phases of other formulas, so it is taken as level with them, which narrows the chemical potentials' range or fixes them.", "The following capture's numbers are only for information, and aren't settled, since the energy of one of its two charges isn't. At a charge of +1 the defect can capture an electron from the conduction-band bottom, which frees 3.64 eV. The atoms then move, by 6.4 amu^½ Å in mass-weighted distance, and give 1.17 eV to phonons, so the emission peaks at 2.47 eV. Of that relaxation, 0.17 eV is the correction for the cell's size, mostly for the ions' polarisation beyond it. The motion and its forces are only those within the cell. By the forces that set off that motion, the phonons' mean energy is 21 meV, and so the Huang–Rhys factor is 55. That makes the band 0.37 eV wide at half its height in the cold, and 0.60 eV at 300 K. The two states' parabolas cross 1.3 eV up, which is the classical barrier to capture without light. Any error in HSE06's gap passes into these energies.", "A hole traps itself beside it by 0.17 eV, and in the perfect crystal by 0.20 eV, so the defect hardly binds it, and the energy and levels at a charge of +1 aren't counted.", "These numbers aren't settled, and are only for information. With the Fermi level at the valence-band top, the formation energy came out at 1.19 eV at a charge of +2 and −0.26 eV at +1. A localised carrier's energy is from an orbital of the distorted cell without it, and moves with its band edge from r²SCAN to HSE06. Counted from the valence-band top, the runs put the level (+1/0) at 0.17 eV.", "When neutral it costs about nothing, so it mixes freely with the host."]}, "run_times": {"this_property": ["Our DFT code, r²SCAN single point (12 atoms, 36 k-points): 14 s on 4 vCPUs (Intel Xeon Platinum 8259CL).", "Our DFT code, HSE06 single point (12 atoms, 3×3×3 k-mesh): 29 s on 16 vCPUs (AMD EPYC).", "Our DFT code, r²SCAN single point with band energies (12 atoms, 105 k-points, bands at 4 k-points): 11 s on 4 vCPUs (Intel Xeon 6975P-C).", "Our DFT code, r²SCAN DFPT Γ-point phonons, permittivity and Born charges with their ground state (12 atoms, 36 k-points, further k-points of its own for the field's response): 39 s on 16 vCPUs (AMD EPYC).", "pydefect, finite-size charge corrections, 20 runs: 2 to 3 s each on 4 vCPUs (AMD EPYC), summing to 50 s.", "Its runs, timed or not, include those on the perfect crystal, and any on an element, but not those behind its hull of competing phases."]}}